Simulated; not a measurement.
{"formula": "Sc5CSe5", "space_group": "C2/m", "property": "Bader charges", "method": {"name": "r²SCAN, with Bader's analysis of the density", "program": "our DFT code", "known_error": "In our tests on over 100 crystals, our DFT code's and VASP's mean charges of an element differed by 0.01 e in the median, and by about 0.3 e at most, in perchlorates, where our DFT code's match a calculation with all the electrons."}, "notes": ["Sites are numbered by element in the order of the structure's list, and are given only where an element's atoms differ by 0.05 e or more.", "A Bader charge is not an oxidation state: in a salt it's usually smaller, and in an alloy it also counts how the atoms share the space.", "Our own script averages the atoms' charges, and gives any maximum of the density on a bond between two like atoms of a non-metal or metalloid to those atoms.", "Electrons between the atoms, as in an electride, count as an atom's unless the density has a maximum there."], "structure": {"cell": {"a": 11.896, "b": 5.328, "c": 7.455, "beta": 108.79}, "sites": [["Sc", "2a", 0, 0, 0], ["Sc", "4i", 0.354, 0, 0.1507], ["Sc", "4i", 0.3544, 0, 0.7036], ["C", "2b", 0, 0.5, 0], ["Se", "2d", 0, 0.5, 0.5], ["Se", "4i", 0.1655, 0, 0.8276], ["Se", "4i", 0.1758, 0, 0.3316]], "relaxed_in": "r²SCAN", "starting_structure": "a calculated one from the Alexandria database"}, "values": {"mean_charges_e": {"Sc": 1.74, "C": -2.21, "Se": -1.3}, "charges_of_unlike_sites_e": {"Se1": -1.23, "Se2": -1.32, "Se3": -1.3}, "mean_basin_volumes_Å3": {"Sc": 10.7, "C": 21.0, "Se": 29.9}}, "ground_state": {"method": "r²SCAN", "program": "our DFT code", "energy_above_hull_meV_per_atom": 43, "magnetic_order": "none"}, "notes_on_the_results": {"notes": ["The remaining notes are on the crystal's structure and ground state.", "The ground state's Fermi level lies about 0.7 eV above a gap of about 0.5 eV, with 1 electron between them for every 11 atoms."]}, "run_times": {"this_property": ["Our DFT code, r²SCAN single point with Bader charges (11 atoms, 480 k-points): 19 s on 16 vCPUs (AMD EPYC)."]}}